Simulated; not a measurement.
{"formula": "Sr2RhCuZn6", "space_group": "Fm-3m", "property": "optical response and colour of a metal", "method": {"name": "r²SCAN", "program": "dft", "known_error": "In our tests on 21 metals, its reflectance near 633 nm missed the measured one by 4 percentage points in the median, but by 19 to 28 in copper, TiN and AuAl₂, and in an earlier test by 38 in VN."}, "notes": ["The spectrum is that of independent particles, without local fields or spin–orbit coupling. The free electrons' damping isn't calculated, but taken as 0.1 eV. The transitions between bands are smeared by 0.1 eV, and their lifetimes, which would smooth peaks and dips, are left out.", "A reflectance is a flat surface's at normal incidence, and the colour is that of its mirror reflection in daylight. They and ε are means over polarisations. The film is free-standing and has that mean ε, and the sunlight is AM1.5G. The sphere is far smaller than the wavelength, and a value for a range is a mean over photon energy. The dip is the lowest clear local minimum from 390 to 750 nm, and its place is only rough.", "The lowest plasmon is taken as the first energy at which ε₁ rises through zero with an ε₂ under 2, or under 5 if that zero is sharp. The strongest peak of energy loss can lie far higher. Over 8 eV ε₁ often grazes zero, so the plasmon can be many eV wide, and another zero could have counted. Its energy hasn't been tested against measurement."], "structure": {"cell": {"a": 9.454}, "sites": [["Sr", "8c", 0.25, 0.25, 0.25], ["Rh", "4a", 0, 0, 0], ["Cu", "4b", 0.5, 0.5, 0.5], ["Zn", "24e", 0.254, 0, 0]], "relaxed_in": "r²SCAN", "starting_structure": "a calculated one from the Alexandria database"}, "values": {"unscreened_plasma_energy_of_free_electrons_eV": 3.51, "lowest_plasmon_eV": 11.31, "interband_onset_eV": null, "reflectance_percent": {"450 nm": 52, "550 nm": 43, "633 nm": 45, "650 nm": 46}, "permittivity_at_633_nm": {"ε1": 2.4, "ε2": 14}, "dip_in_reflectance": {"wavelength_nm": 570, "reflectance_percent": 42}, "interband_ε2": {"0.5 eV": 30, "0.75 eV": 22, "1 eV": 20, "1.25 eV": 25, "1.5 eV": 16, "2 eV": 14, "3 eV": 14, "5 eV": 5.4}, "colour_CIELAB": {"L*": 72, "a*": 3, "b*": -8, "C*": 9}, "sunlight_absorbed_by_an_opaque_piece_percent": 49, "daylight_through_a_10_nm_film_percent": 31, "absorption_of_a_small_sphere_in_water_um2_per_um3": {"400 to 700 nm": 15, "700 to 1350 nm": 7.1}, "mean_interband_ε2_from_800_to_2500_nm": 23}, "ground_state": {"method": "r²SCAN", "program": "dft", "energy_above_hull_meV_per_atom": 87, "magnetic_order": "none"}, "notes_on_the_results": {"notes": ["The mean ε₁ first rises through zero at 0.87 eV, but with an ε₂ of 17 that is too damped to count as a plasmon. The lowest zero that is sharp, or has little loss, is the plasmon at 11.31 eV.", "Up to 8 eV, the mean ε₂ of the transitions between bands has local peaks of 39 at 0.6 eV, 27 at 1.2 eV and 17 at 2.7 eV. It is already over 1 at 0.3 eV, the lowest energy that is looked at, so no onset is given. A clear window, in which it stays under 1 just above the plasmon, is looked for only where the plasmon lies under 5 eV.", "The absorption of a small sphere of it in water has no strong, clear peak between 0.5 and 5 eV, but rises to 100 μm² per μm³ by 5 eV. The sphere's plasmon needs ε₁ near −3.5 and a small ε₂."]}, "run_times": {"this_property": ["r²SCAN single point with independent-particle optics (10 atoms, 7×7×7 k-mesh, 141 bands, k·p interpolation between the k-points): 74 s on 4 vCPUs (Intel Xeon)."]}}